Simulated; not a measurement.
{"formula": "Y2Zn3Ge4", "space_group": "Cmce", "property": "plasma frequency and Fermi velocity", "method": {"name": "r²SCAN", "program": "The DFT code and BoltzTraP2 26.3.1", "known_error": "In our tests on 28 metals, its plasma frequencies missed the measured ones by 13% in the median and were mostly too high, most of all in the magnets Fe and FeSn, at 1.7 and 2.6 times the measured."}, "notes": ["BoltzTraP2 interpolated the bands from 1928 irreducible k-points. The sums over the Fermi surface are at 300 K, without spin–orbit coupling. The plasma frequency is Drude's, unscreened. All electrons are taken to have one mean free path λ, which isn't calculated. Correlations that make electrons heavier are left out."], "values": {"plasma_frequency_eV": 4.39, "rms_fermi_velocity_1e5_m_per_s": 6.67, "resistivity_times_mean_free_path_1e-16_ohm_m2": 18.5, "lowest_plasma_frequency_eV": 2.74, "highest_plasma_frequency_eV": 5.87, "resistivity_times_mean_free_path_along_best_axis_1e-16_ohm_m2": 11.1, "resistivity_times_mean_free_path_along_worst_axis_1e-16_ohm_m2": 39.8}, "structure": {"cell": {"a": 5.754, "b": 15.112, "c": 7.743}, "sites": [["Y", "8f", 0, 0.117, 0.4173], ["Zn", "4a", 0, 0, 0], ["Zn", "8e", 0.25, 0.2885, 0.25], ["Ge", "8e", 0.25, 0.4537, 0.25], ["Ge", "8f", 0, 0.1902, 0.0535]], "relaxed_in": "r²SCAN", "starting_structure": "a calculated one from the Alexandria database"}, "ground_state": {"method": "r²SCAN", "program": "dft", "energy_above_hull_meV_per_atom": 102, "magnetic_order": "none"}, "notes_on_the_results": {"notes": ["The plasma frequency is 5.87 eV along a, 3.99 along c and 2.74 along b, with a root mean square of 4.39. On their own k-mesh, these sums have 0.31 states per eV and atom at the Fermi level.", "The resistivity times λ is 11.1 × 10⁻¹⁶ Ω m² along a, 21.3 along c and 39.8 along b, with a harmonic mean of 18.5."]}, "run_times": {"this_property": ["r²SCAN single point with band energies, 10 runs (18 atoms, 144 k-points): from 6 s (bands at 50 k-points) to 1.8 min (bands at 320 k-points) on 16 vCPUs, summing to 8.4 min.", "BoltzTraP2, band interpolation and Boltzmann transport, 5 runs (18 atoms): from 3 s (6 bands, 50 irreducible k-points) to 21 s (8 bands, 1,928 irreducible k-points) on 4 vCPUs (AMD EPYC), summing to 36 s.", "Together these used 2.3 vCPU-hours."]}}